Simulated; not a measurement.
{"defect": "interstitial O", "place": "7.5 Å from the electrode's outer plane at interface 1, in the orthorhombic Hf₀.₅Zr₀.₅O₂", "stack": "orthorhombic Hf₀.₅Zr₀.₅O₂ between TiN(111) electrodes with 5.6 more O per nm²", "series": ["Interstitial O, in a stack of orthorhombic Hf₀.₅Zr₀.₅O₂ between TiN(111) electrodes with 5.6 more O per nm², by its depth", "Interstitials in the middle of the oxide, in a stack of orthorhombic Hf₀.₅Zr₀.₅O₂ between TiN(111) electrodes with 5.6 more O per nm², by the element", "Interstitial O in the middle of the oxide, for orthorhombic Hf₀.₅Zr₀.₅O₂ between electrodes, by the electrode"], "model": "The clean cell has 374 atoms and an area of 160 Å², with sides of 15.2 and 10.5 Å. It repeats the electrode and the oxide with no vacuum, so it's a shorted capacitor with two interfaces, whose outer planes of metal are 18.1 Å apart. The electrode is 7 atomic planes of rock-salt TiN(111), ending in Ti. It's strained by +1.6% and +1.3% in the plane, to fit the oxide, which has r²SCAN's lattice. The oxide has 9 O atoms beyond its formula for each interface. Its interior is polarised across the layers, from interface 2 towards interface 1, and its planes of Hf and Zr alternate. From interface 1 to 2, its planes of 12 cations have 20, 24, 25, 24, 24, 24 and 21 O atoms before, between and after them. The oxide's first layer at interface 1 is polarised the other way, which makes a head-to-head wall about 5 Å in, with an extra O atom. The learned potential PET-MAD annealed its faces from 2200 K, with springs that kept the electrode whole and the layers from mixing. r²SCAN took the lowest of 3 such stacks, tried 14 local disturbances on it (none of the last round lowered it by over 0.06 eV), and relaxed its atoms and period. It is one model, and a real interface has many structures. The Zr atoms at the head-to-head wall can trap electrons, which then count in the charge state of a defect beside them.", "method": "Plane-wave PAW DFT, with waves that fade out about a cutoff of 510 eV and end at 561, a shifted 2×2×1 k-mesh and 0.2 eV of Gaussian smearing, extrapolated to none. The meta-GGA r²SCAN and the screened hybrid HSE06 each relaxed all the atoms, and the meta-GGA LAK is a single point on r²SCAN's structures. Each functional's last run had a search for lower electronic states, and a free spin unless a note says otherwise. A hybrid gives the oxide the widest gap of these, and is the least suited to the metal. The learned potential PET-MAD relaxed 29 starts at this site. r²SCAN relaxed 3 of the resulting forms, and then the lowest with its ions moved as for a higher and a lower charge. HSE06 began from r²SCAN's lowest, from any near rival of another charge, and with those moves if a level lay near the Fermi level. Before r²SCAN's lowest form was chosen, another learned potential relaxed 64 distortions of the best so far, and r²SCAN relaxed 1 of the new forms that it gave. The lattice is the clean stack's. Every formation energy includes r²SCAN's step to a 4×4×1 mesh, which is −0.00 eV. The oxide's band edges are its bulk's in the same functional, lined up by the potential at its inner atoms. The cell is neutral, so any charge on the defect comes from the electrodes, whose Fermi level sets it. Every value is for this cell's 6.3 × 10¹³ defects per cm², with no correction to a lone defect. Inside the oxide that density favours smaller charges, lowers a positive defect's levels and raises a negative one's. No value has vibrations or temperature.", "known_errors": "Against 10 measured barriers for electrons, in stacks with stoichiometric interfaces, HSE06 was 1.34 eV off on average (42% of their size), mostly too low. That failed our check, as it did no better between like cases than predicting no change. Against 8 measured barriers for electrons, in stacks with oxidised interfaces, HSE06 was 0.80 eV off on average (25% of their size), mostly too low. That failed our check, as it did no better between like cases than predicting no change. A defect's shift of the barrier had the measured sign in 9 of 9 cases in HSE06, as a median over sites, though 7 of those medians were under 0.1 eV. No formation energy or size of a shift was checked. Where this model's barriers differ from a real gate's, a defect inside the oxide can take another charge there, and its energy differs by about its charge times that. In r²SCAN, doubling the cell's area (at one k-point) lowered the formation energies of charged defects inside the oxide by 0.07 to 0.21 eV in HfO₂ (four cases, averaging 3.5% of their mean size) and by 0.4 to 0.5 eV in SiO₂ (three, 23%). It moved two in amorphous Al₂O₃ by −0.1 and +0.7 eV, the second of which had rebuilt the small cell's glass, and two at an interface by up to 0.06 eV. A harder search, from other random starts, agreed within 0.02 eV in 22 of 23 sampled cases, and lowered one O vacancy in a glass by 1.4 eV (23%). Both used only PET-MAD. Further starts from another learned potential lowered 5 of 50 cases by over 0.1 eV, by a median of 0.4 eV (19%) and up to 4.8, and the method says whether this case had those. No search annealed, so a lower form can still be missed, above all in a glass.", "notes": ["In LAK and r²SCAN the oxide's inner atoms hold a little charge at the Fermi level, in the tails of the electrode's states or in states of their own.", "The clean oxide has filled states of its own in its gap, 1.1 eV under the Fermi level in r²SCAN.", "With a free spin HSE06 makes a false magnet of this electrode (0.19 μB on its average atom), so its values here have no spin.", "Only places within 3 to 4 Å of one void were tried."], "conventions": "A formation energy exchanges atoms with O₂ molecules. Edges and peaks count from the Fermi level, and the near atoms' places from the defect, with z rising through the oxide from interface 1 to 2. The barrier runs from the Fermi level to the oxide's conduction edge, and HSE06's is for its own relaxed stack. The bands' shift fades towards a far electrode because the two are shorted. A peak is one in the density of Kohn–Sham states on the oxide's atoms near the defect, between −5 and +2.8 eV, and isn't a charge transition level. An orbital of both spins that lay wholly on those atoms would count as two states. The defect's charge state counts from the clean site, and is inferred from the count of electrons, the spin and the electrode's gain of Bader electrons, where those agree. Other charge states are given if they were found within 0.7 eV in r²SCAN, or 0.35 in HSE06. The electrode's gain is a tenth to four fifths of the charge, since the oxide's polarisation offsets part of it, and its outer layer can take part.", "formation_energy_eV": {"HSE06": -4.18, "LAK": -4.38, "r²SCAN": -4.36}, "inferred_charge_state": {"HSE06": "−2", "LAK": "−2", "r²SCAN": "−2"}, "electron_barrier_of_the_clean_interface_eV": {"HSE06": 0.44, "LAK": 0.12, "r²SCAN": 0.15}, "agreement_of_the_functionals": {"formation_energy": "the same sign in all, with a spread of 0.20 eV, or 5% of its mean size"}, "relaxed_structure": {"HSE06": {"bonds_angstrom": {"O375": {"Hf229": 2.02, "Hf232": 2.09, "Zr196": 2.29, "Zr268": 2.72}}, "broken_bonds_angstrom": {"O220–Hf229": 3.54}, "largest_move_of_a_host_atom_angstrom": {"within 5 Å": 1.33, "beyond": 0.2}, "near_atoms_angstrom": {"O375": [0.0, 0.0, 0.0], "Hf229": [-0.71, 1.89, 0.16], "Hf232": [1.97, -0.69, 0.11], "Zr196": [-0.51, -0.27, -2.22], "O220": [1.48, -0.06, -1.84], "O205": [-2.16, 0.72, -1.12], "O255": [0.27, 1.5, 2.09], "O256": [1.1, -1.21, 2.05], "O242": [-2.12, 0.7, 1.47], "O210": [-1.64, -1.81, -1.12], "O219": [1.02, -2.45, -0.48], "Zr268": [-0.62, -0.33, 2.63], "O245": [-1.65, -1.99, 1.41], "O217": [1.08, 2.72, -0.39], "Hf228": [-2.99, -0.76, 0.15], "O246": [3.01, 0.73, 1.32], "Zr193": [1.8, 1.95, -2.2]}}, "r²SCAN": {"bonds_angstrom": {"O375": {"Hf229": 2.02, "Hf232": 2.09, "Zr196": 2.33, "Zr268": 2.71}}, "broken_bonds_angstrom": {"O220–Hf229": 3.58}, "largest_move_of_a_host_atom_angstrom": {"within 5 Å": 1.37, "beyond": 0.18}}}, "other_minima_without_the_electronic_search": {"r²SCAN": [{"eV_higher": 0.06, "bonded_to": "two Hf and one Zr"}, {"eV_higher": 1.22, "bonded_to": "two Hf and two Zr", "spin_in_the_oxide_muB": 0.8}]}, "electrons": {"HSE06": {"oxide_edges_nearest_the_defect_in_the_clean_stack_eV": {"valence": -4.92, "conduction": 0.65}, "those_edges_as_the_layer_of_defects_shifts_them_eV": {"valence": -4.66, "conduction": 0.91}, "peaks_that_it_adds_in_that_gap": [{"eV": -4.48, "state": "filled", "states_on_the_near_atoms": 2.1, "mostly_on": ["O375", "O220", "O255"]}], "bader_electrons_gained_by_the_electrode": -0.87, "bader_charges": {"O375": -1.35, "Hf229": 2.64, "Hf232": 2.78, "Zr196": 2.14, "Zr268": 2.74}, "their_changes_from_the_clean_stack": {"Hf229": -0.07, "Hf232": 0.0, "Zr196": -0.15, "Zr268": 0.0}, "shift_of_the_oxide's_bands_eV_by_distance_from_that_interface": {"4 Å": 0.19, "6 Å": 0.23, "9 Å": 0.24, "12 Å": 0.21, "15 Å": 0.14}}, "LAK": {"oxide_edges_nearest_the_defect_in_the_clean_stack_eV": {"valence": -4.21, "conduction": 0.36}, "those_edges_as_the_layer_of_defects_shifts_them_eV": {"valence": -3.98, "conduction": 0.6}, "peaks_that_it_adds_in_that_gap": [{"eV": -3.77, "state": "filled", "states_on_the_near_atoms": 2.1, "mostly_on": ["O375", "O220", "O255"]}], "bader_electrons_gained_by_the_electrode": -0.79, "bader_charges": {"O375": -1.35, "Hf229": 2.66, "Hf232": 2.78, "Zr196": 2.1, "Zr268": 2.73}, "their_changes_from_the_clean_stack": {"Hf229": -0.05, "Hf232": 0.0, "Zr196": -0.13, "Zr268": 0.0}, "spin_on_the_near_atoms_muB": 0.0, "shift_of_the_oxide's_bands_eV_by_distance_from_that_interface": {"4 Å": 0.17, "6 Å": 0.22, "9 Å": 0.23, "12 Å": 0.2, "15 Å": 0.12}}, "r²SCAN": {"oxide_edges_nearest_the_defect_in_the_clean_stack_eV": {"valence": -4.07, "conduction": 0.38}, "those_edges_as_the_layer_of_defects_shifts_them_eV": {"valence": -3.84, "conduction": 0.61}, "peaks_that_it_adds_in_that_gap": [{"eV": -3.65, "state": "filled", "states_on_the_near_atoms": 2.2, "mostly_on": ["O375", "O220", "O255"]}], "bader_electrons_gained_by_the_electrode": -0.76, "bader_charges": {"O375": -1.33, "Hf229": 2.6, "Hf232": 2.73, "Zr196": 2.13, "Zr268": 2.69}, "their_changes_from_the_clean_stack": {"Hf229": -0.06, "Hf232": 0.0, "Zr196": -0.14, "Zr268": 0.0}, "spin_on_the_near_atoms_muB": 0.0, "shift_of_the_oxide's_bands_eV_by_distance_from_that_interface": {"4 Å": 0.16, "6 Å": 0.22, "9 Å": 0.23, "12 Å": 0.19, "15 Å": 0.12}}}, "run_times": ["search of the defect's forms with the learned potential PET-MAD (375 atoms): 791 s on 16 vCPUs (AMD EPYC).", "relaxation with r²SCAN, 7 runs (374 to 375 atoms): 123 to 3,008 s each on 32 vCPUs (AMD EPYC, Intel Xeon).", "single point with r²SCAN, 4 runs (374 to 375 atoms): 568 to 1,202 s each on 32 vCPUs (AMD EPYC).", "relaxations with a learned potential, and not DFT (375 atoms): 18 s on one shared H100.", "single point with HSE06, 3 runs (374 atoms): 132 to 2,319 s each on one H200.", "relaxation with HSE06, 2 runs (374 to 375 atoms): 54 to 85 s each on one H100.", "single point with HSE06 (375 atoms): 143 s on one H100.", "single point with LAK, 2 runs (374 to 375 atoms): 1,137 to 1,171 s each on 32 vCPUs (AMD EPYC)."]}